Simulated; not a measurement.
{"film": "amorphous In–Ga–Zn oxide (In:Ga:Zn = 2:1:2)", "defect": "one added F", "series": "Added F atoms in amorphous In–Ga–Zn oxide (In:Ga:Zn = 2:1:2), from site to site", "method": "Plane-wave PAW DFT in our DFT code, at the one k-point (¼, ¼, ¼) and at the film's own fixed lattice. r²SCAN found the structures, with the middle of a smooth cutoff at 330 eV in the searches and then at 540 eV. HSE06, DD-PBE0 and HISS are single points at those structures, at 510 eV. DD-PBE0 has 1/ε∞ = 0.265 of exact exchange, by the film's calculated ε∞, and HISS is a double range-separated hybrid. An even number of electrons was relaxed without spin, and then tested for a lower magnetic state in r²SCAN, but not in the hybrids. \"HSE06, relaxed\" is no single point, but has each structure converged again in HSE06. At each charge DFT relaxed starting structures about the site. Where a first round of those gave a form of the wanted sort, with an even number of electrons, a learned potential proposed more. The lowest form of that sort was taken, which needn't be the lowest in the cell. Where hops were searched, it then settled, step by step, into any lower minimum that it reaches with its charge kept, either over less than 0.2 eV or, if that minimum is no hop away, by a way no higher than its lowest hop. The film wasn't annealed about it. Only the ion F⁻ was searched, between the film's atoms or in the place of an O that it pushes out. The first starts lay within about 3.5 Å of the chosen O, and were followed wherever they relaxed to. A formation energy has the Fermi level at the same method's conduction edge, counts F from ½F₂ at rest, and has Kumagai and Oba's correction for a charge's images. The edges are from a 2×2×2 mesh through Γ. Electrons that spread over more than a quarter of the atoms are the band's, and give no value. Atoms' charges and spins, lengths and harmonic wavenumbers are r²SCAN's, the last with all but the defect's own atoms held. A free energy adds the ideal gases, those atoms' modes and an O₂'s spin states, less the chosen O's three modes for each O of the film that those atoms include or replace, and no other change in the film's vibrations or edges. To see whether the glass itself had relaxed, each of r²SCAN's forms was undone and relaxed, which can miss a gain. A form one hop away wasn't, and may include one. It's the end of a hop that was recorded, and others may end lower. In, Ga and Zn count as bonded to O, F or N within 2.65, 2.35 and 2.5 Å, and to Cl within 0.35 more. Two anions are bonded within 2.1 Å, or 2.3 with Cl. A metal's count of O leaves out an added O₂. Its bond to O is broken or made if it passes that length by 0.15 Å on both sides. Coordinates are in Å from the middle of the defect's anions, or from the O that has most of a lone hole, as are a form's distances to the chosen site and to other forms. The film's change leaves out any atom that is added or taken out, with its bonds.", "film's_making": "The film is modelled by 7 cubic, periodic and stoichiometric cells of 161 atoms, with no surface and no hydrogen of their own. A learned potential cooled each from a melt, at 10 K/ps from 1,900 to 700 K, at no pressure. 1 more of this film's cells was dropped for beginning to crystallise. r²SCAN relaxed the cells to zero pressure, though a cube keeps a shear stress of about 1 GPa, and aged them: it put a vacancy (neutral, and +2) or a proton at each O, or a hydride beside each metal atom, relaxed, undid that and relaxed again, and kept any form that was over 0.04 eV lower with no O–O or metal–metal bond. A wider search can still find lower ones. A sputtered or ALD film isn't made so, and its structure may differ.", "known_errors": "At 30 sites of ten such defects in three compositions, r²SCAN's search was repeated with up to twice the starts and other random shakes. Of their 55 forms, 51 kept their energy within 0.05 eV. The other four differed by 0.3 to 0.5 eV (20 to 35% of r²SCAN's mean gap), two each way, so a search can miss a lower form. In cells four times as large, relaxed again in r²SCAN at the lower cutoff and with no new search, 55 formation energies moved by 0.13 eV, and 39 levels by 0.12 (root mean squares; both about 9% of that gap). Those of charged added O, of two holes and of two trapped electrons moved by up to 0.5. At the same structures, 16 r²SCAN levels differed in VASP by 0.04 eV, and 47 formation energies by 0.08 (root mean squares; 3 and 6% of that gap).", "lab_check": "No energy or level of this defect in an amorphous film was compared with a measurement, so those and their trends with composition are unchecked. In crystals, the enthalpies of making ZnF₂ and GaF₃ from their metals' oxides and F₂, with O₂ given off, were compared with measured ones, at 298 K and with r²SCAN's harmonic modes. HSE06's were 2.5% off (0.05 eV for each F; a root mean square), within our bar of 0.2 eV, r²SCAN's and DD-PBE0's 3%, and HISS's 6%. HSE06's gap of amorphous InGaZnO₄ is 21% under measured ones, and DD-PBE0's and HISS's are 8 to 9% over.", "cell": {"atoms": "In28 Ga14 Zn28 O91", "side_Å": 12.76, "film's_density_g/cm³": 6.03}, "site": "cell 5, site 157, an O that was chosen at random, apart from its cell's others", "cell's_gap_eV": {"r²SCAN": 1.16, "HSE06": 2.26, "DD-PBE0": 3.1, "HISS": 3.17, "HSE06, relaxed": 2.3}, "calculated_static_permittivity_in_the_correction": 13.2, "charges": [{"charge": "−1", "starting_structures": "54", "it_is": "a fluoride ion", "its_anions": [{"atom": "F", "its_metals_(and_how_many_O_each_has)": "In at 2.13 Å (4 O), In at 2.32 Å (5 O)", "Bader_charge_e": -0.82}], "from_the_chosen_site_Å": 5.42, "film's_change": {"furthest_move": "O by 0.54 Å", "move_over_0.5_Å": "1 O", "bonds_made": "1 In–O"}, "atoms_within_3.5_Å_xyz": "F 0.00 0.00 0.00; In -1.58 0.12 -1.42; In 1.09 1.39 1.51; Zn -1.69 -0.64 1.87; O 1.80 1.84 -0.54; Ga -0.11 -2.67 -0.13; O -0.92 -1.91 -1.63; O 2.25 -0.45 1.44; O -2.68 0.24 0.42; O -0.33 -2.25 1.63; O -0.07 0.25 2.83; O -0.04 0.45 -2.93; In 2.93 -0.70 -0.47; O 1.64 -2.53 -0.65; O -0.04 3.08 1.10; O -2.28 2.09 -1.62", "its_own_atoms'_wavenumbers_cm⁻¹": [404, 230, 190], "formation_energy_eV": {"r²SCAN": -3.02, "HSE06": -2.97, "DD-PBE0": -3.37, "HISS": -3.68, "HSE06, relaxed": -3.0}, "of_which_the_images'_correction_in_r²SCAN_eV": 0.09, "to_add_for_a_free_energy_eV": {"against": "1 bar of F₂", "100 °C": 0.32, "250 °C": 0.44}}], "repeats": [{"method": "r²SCAN in VASP 6.6.1, with its usual PAW potentials (In_d, Ga_d, Zn, O and F), at 600 eV and at the same k-point and structures. Where a filled level lies within 0.5 eV of the conduction edge, the lower of a singlet and a triplet is taken. A charged cell's PBEsol start warns of BRMIX, as it begins from neutral atoms. The gases, the alignment, the gap and the edge are VASP's own, the last two from a run at Γ alone.", "cell's_gap_eV": 1.15, "formation_energy_by_charge_eV": {"−1": -3.0}}], "note_on_the_runs": "A run of rough relaxations has up to four, with the time of all and the steps of the longest.", "run_times": ["rough r²SCAN relaxations of a search, in our DFT code, 16 runs (161 to 162 atoms): 87 to 1,309 s each on 4 vCPUs (AMD EPYC, Intel Xeon).", "relaxations with a learned potential, and not DFT (162 atoms): 8 s on one shared H100.", "r²SCAN relaxation and single point, in our DFT code, 2 runs (161 to 162 atoms): 217 to 219 s each on 8 vCPUs (AMD EPYC).", "single points in HSE06, DD-PBE0, HISS, with the search for lower states, in our DFT code (162 atoms): 45 s on one H100.", "HSE06 relaxation and single point, in our DFT code (162 atoms): 29 s on one H100.", "r²SCAN force constants by finite differences, in our DFT code, 2 runs (161 to 162 atoms): 198 to 254 s each on 8 vCPUs (AMD EPYC).", "the molecule F₂ in each method, with its modes, in our DFT code (2 atoms): 199 s on 8 vCPUs (AMD EPYC).", "rough r²SCAN relaxations of a search, in our DFT code (161 atoms): 73 s on 8 vCPUs (AMD EPYC).", "single points in HSE06, DD-PBE0, HISS, with the search for lower states, in our DFT code (161 atoms): 45 s on one H200.", "HSE06 relaxation and single point, in our DFT code (161 atoms): 20 s on one H200.", "single points in r²SCAN, HSE06, DD-PBE0, HISS, with the search for lower states, in our DFT code (161 atoms): 113 s on one H200.", "single points in HSE06, with the search for lower states, in our DFT code (161 atoms): 37 s on one H200."]}